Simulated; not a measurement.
{"formula": "Ag2GeF8", "space_group": "C2/m", "property": "electric field gradients and quadrupole couplings", "method": {"name": "r²SCAN+rVV10", "program": "dft", "known_error": "In our tests on 74 crystals, none a known magnet or with a U, 83 quadrupole couplings lay typically 10% from the measured ones, but small ones can be far off, and in four salts with nearly degenerate d orbitals Fe's Mössbauer splittings were mostly 1.6 to 3 times too large."}, "notes": ["The gradients are for atoms at rest. Vzz is the tensor's principal value of largest size. A coupling is the size of eQVzz/h, for the isotope's tabulated quadrupole moment Q (Stone, IAEA, INDC(NDS)-0833, 2021). A site's number counts its element's sites in the structure's order.", "The gradients are those of the magnetic state, whose order, uneven filling of the orbitals or slight distortion can give a site a gradient or an asymmetry that the structure's symmetry forbids. Where it makes a site's atoms differ, the largest is given. An NQR line leaves out the hyperfine field of that order, which would split it.", "The remaining notes are on the crystal's structure and ground state.", "Without a U, the gap in r²SCAN+rVV10 of a compound with moments on an open d shell can be several times too narrow.", "r²SCAN+rVV10 can choose the wrong magnetic order, or give one to a crystal that really has none."], "caution": "Some of these results are doubtful; see the notes after them.", "values": {"sites": {"Ag": {"Vzz_1e21_V_per_m2": 20.5, "asymmetry": 0.19}, "Ge": {"Vzz_1e21_V_per_m2": 3.85, "asymmetry": 0.04, "Vzz_axis": "towards a neighbouring F", "isotope": "73Ge", "quadrupole_coupling_size_MHz": 18.3, "highest_NQR_line_MHz": 3.04}, "F1": {"Vzz_1e21_V_per_m2": 15.8, "asymmetry": 0.38}, "F2": {"Vzz_1e21_V_per_m2": -12.9, "asymmetry": 0.98}, "F3": {"Vzz_1e21_V_per_m2": 15.9, "asymmetry": 0.15}}}, "structure": {"cell": {"a": 8.814, "b": 7.048, "c": 4.594, "beta": 98.37}, "sites": [["Ag", "4i", 0.3567, 0, 0.7258], ["Ge", "2a", 0, 0, 0], ["F", "4i", 0.1196, 0, 0.708], ["F", "4i", 0.4113, 0, 0.2449], ["F", "8j", 0.1223, 0.1776, 0.1894]], "relaxed_in": "r²SCAN+rVV10", "starting_structure": "a calculated one from the Alexandria database"}, "ground_state": {"method": "r²SCAN+rVV10", "program": "dft", "energy_above_hull_meV_per_atom": 39, "magnetic_order": "antiferromagnetic"}, "notes_on_the_results": {"notes": ["By Löwdin's projections, Ge's p orbital along the axis of Vzz holds 0.46 electrons, and the two across it 0.46 each on average. These counts move charge from anions to cations, so they compare only between sites with like neighbours, and to about 0.03 electron. In our tests an imbalance of under 0.2 electron followed the gradient poorly.", "Where the asymmetry is near 1, Vzz's sign and axis say little.", "The remaining notes are on the crystal's structure and ground state.", "The crystal's relaxation moved far from the starting structure.", "The crystal's strongest bonds, judged by their lengths, formed layers before its relaxation, and now form a three-dimensional network."]}, "run_times": {"this_property": ["r²SCAN+rVV10 single point with electric field gradients (22 atoms, 144 k-points, spin-polarised): 36 s on 16 vCPUs (AMD EPYC).", "r²SCAN+rVV10 single point (22 atoms, 144 k-points, spin-polarised): 42 s on 16 vCPUs (AMD EPYC).", "Together these used 21 vCPU-minutes."]}}